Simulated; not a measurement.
{"formula": "BaEuFe2O5", "space_group": "P4/mmm", "property": "electric field gradients and quadrupole couplings", "method": {"name": "r²SCAN+U (U = 2.5 eV on Fe)", "program": "dft", "known_error": "In our tests on 74 crystals, none a known magnet or with a U, 83 quadrupole couplings lay typically 10% from the measured ones, but small ones can be far off, and in four salts with nearly degenerate d orbitals Fe's Mössbauer splittings were mostly 1.6 to 3 times too large."}, "notes": ["The gradients are for atoms at rest. Vzz is the tensor's principal value of largest size. A coupling is the size of eQVzz/h, for the isotope's tabulated quadrupole moment Q (Stone, IAEA, INDC(NDS)-0833, 2021). A site's number counts its element's sites in the structure's order.", "Spin–orbit coupling is left out, which can move the gradients at and beside Eu. In our tests it moved some heavy elements' by next to nothing, and Bi's in Bi₂Se₃ by over half.", "The gradients are those of the magnetic state, whose order, uneven filling of the orbitals or slight distortion can give a site a gradient or an asymmetry that the structure's symmetry forbids. Where it makes a site's atoms differ, the largest is given. An NQR line leaves out the hyperfine field of that order, which would split it.", "The remaining notes are on the crystal's structure and ground state.", "r²SCAN can make the volume of a compound of divalent Eu 5% too small. It also binds trivalent Eu too weakly, by about 0.6 eV for each Eu atom beyond its usual error, in our test against measurement.", "r²SCAN+U can choose the wrong magnetic order, or give one to a crystal that really has none."], "caution": "Some of these results are doubtful; see the notes after them.", "structure": {"cell": {"a": 3.954, "c": 7.569}, "sites": [["Ba", "1a", 0, 0, 0], ["Eu", "1b", 0, 0, 0.5], ["Fe", "2h", 0.5, 0.5, 0.2594], ["O", "1c", 0.5, 0.5, 0], ["O", "4i", 0, 0.5, 0.2984]], "relaxed_in": "r²SCAN+U (U = 2.5 eV on Fe)", "starting_structure": "a calculated one from the Materials Project"}, "values": {"sites": {"Ba": {"Vzz_1e21_V_per_m2": 4.65, "asymmetry": 0.13, "isotope": "137Ba", "quadrupole_coupling_size_MHz": 26.5, "highest_NQR_line_MHz": 13.3}, "Eu": {"Vzz_1e21_V_per_m2": null}, "Fe": {"Vzz_1e21_V_per_m2": 2.07, "asymmetry": 0.34}, "O1": {"Vzz_1e21_V_per_m2": 6.78, "asymmetry": 0.01, "Vzz_axis": "along c (towards a neighbouring Fe)", "isotope": "17O", "quadrupole_coupling_size_MHz": 4.2, "highest_NQR_line_MHz": 1.26}, "O2": {"Vzz_1e21_V_per_m2": 5.32, "asymmetry": 0.62, "Vzz_axis": "at right angles to c (towards a neighbouring Fe)", "isotope": "17O", "quadrupole_coupling_size_MHz": 3.29, "highest_NQR_line_MHz": 0.928}}}, "ground_state": {"method": "r²SCAN+U", "program": "dft", "energy_above_hull_meV_per_atom": 0, "magnetic_order": "antiferromagnetic"}, "notes_on_the_results": {"notes": ["In 10²¹ V/m², Vzz comes out as −6.37 (asymmetry 0.31) at Eu. That isn't given as a value, since the f shell isn't half full, and this calculation can't be relied on for which of its orbitals are filled.", "By Löwdin's projections, O1's p orbital along the axis of Vzz holds 1.62 electrons, and the two across it 1.73 each on average; O2's p orbital along the axis of Vzz holds 1.64 electrons, and the two across it 1.72 each on average. These counts move charge from anions to cations, so they compare only between sites with like neighbours, and to about 0.03 electron. In our tests an imbalance of under 0.2 electron followed the gradient poorly.", "At Ba and Fe, a coarser mesh of k-points may change the gradient by up to a quarter, or by 0.04 × 10²¹ V/m² where it is small.", "The remaining notes are on the crystal's structure and ground state.", "The lowest calculated mixture of competing phases rests on the fitted energy of Fe, with which that metal's compounds are usually off by 0.1 eV for each of its atoms, and seldom by over 0.3. Alloys and other metal-rich compounds of Fe are left out in r²SCAN+U, and one of them might lower the mixture.", "Its Eu has a moment of about 6 μB, which marks it as trivalent, or nearly so. The real trivalent ion has no moment in its ground state, since its orbital moment, which is left out here, cancels its spin. r²SCAN+U also puts its one empty majority-spin 4f level at or just above the Fermi level, which closes any real gap or makes it far too narrow.", "The electrons with a U may settle in several states, and this is the lowest that a search found in this cell.", "r²SCAN puts europium's filled 4f states too high, which often closes a gap. In that functional the crystal's electrons nearly fill whole bands, so the real one may well be a semiconductor."]}, "run_times": {"this_property": ["r²SCAN+U single point with electric field gradients (18 atoms, 864 k-points, spin-polarised): 7.5 min on 32 vCPUs (AMD EPYC).", "r²SCAN+U single point with electric field gradients (18 atoms, 392 k-points, spin-polarised): 5.6 min on 16 vCPUs (AMD EPYC).", "r²SCAN+U single point (18 atoms, 400 k-points, spin-polarised): 89 s on 16 vCPUs (AMD EPYC).", "Together these used 5.9 vCPU-hours."]}}